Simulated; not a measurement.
{"formula": "Ca2NiN2", "space_group": "I4/mmm", "property": "vacancy", "of": {"defect": "Ca vacancy", "charge": 0}, "method": {"name": "r²SCAN supercell, relaxed in a fixed cell", "program": "dft", "known_error": "In 25 pure metals the vacancy's energy was 0.3 eV from the measured one on average and up to 1.1 eV off, and five vacancies other than O's in compounds with a gap were 0.2 to 1.1 eV too low; no alloy or metallic compound was checked, and of magnetic compounds only two oxides, whose O vacancies were 0.3 and 0.9 eV too high."}, "notes": ["It is in an antiferromagnetic supercell of 60 atoms that repeats every 10.1 Å.", "In the compound the chemical potential of Ca is at most its element's, and wherever it is lower, the vacancy costs less by as much.", "Only the neutral defect was calculated, though in a crystal with a gap a charged one may cost less.", "The remaining notes are on the crystal's structure and ground state.", "r²SCAN can choose the wrong magnetic order, or give one to a crystal that really has none."], "caution": "Some of these results are doubtful; see the notes after them.", "structure": {"cell": {"a": 3.558, "c": 12.069}, "sites": [["Ca", "4e", 0, 0, 0.3476], ["Ni", "2a", 0, 0, 0], ["N", "4e", 0, 0, 0.1444]], "relaxed_in": "r²SCAN", "starting_structure": "a measured one from the Crystallography Open Database"}, "values": {"formation_energy_with_its_atom_put_in_its_element_eV": 5.97, "the_same_with_no_atom_moved_eV": 6.73, "element_as": "fcc Ca (space group Fm-3m)", "change_of_net_moment_muB": 0.0}, "ground_state": {"method": "r²SCAN", "program": "dft", "energy_above_hull_meV_per_atom": 0, "magnetic_order": "antiferromagnetic"}, "notes_on_the_results": {"notes": ["Relaxing moves the nearest atoms: 5 N by 0.17 Å outwards on average.", "The crystal's gap in r²SCAN is 0.93 eV, and the vacancy leaves 2.0 holes in the valence band or near it. Electrons or holes crowd the band of so small a cell, and an estimate of that, 0.12 eV, has been taken off the energy. Even so, the vacancy's energy can lie 0.5 eV from a lone one's.", "Many real oxides, nitrides and halides trap a hole on one or two anions beside a cation's vacancy, and a functional without exact exchange tends to spread it. So such a vacancy's empty levels may lie much deeper in the gap, and nothing here shows that it is a shallow acceptor.", "A learned potential (PET-OMat) gave DFT its first guess. It also pushed the atoms around this vacancy to look for other minima, and the lowest that it reached in that way led DFT to a higher form. Two further starting structures for DFT had a new bond between two of the vacancy's anions. Those gave no clearly lower form. Also relaxed: the same site from a pushed guess, 0.30 eV higher (its largest move is N's 1.28 Å and its shortest new contact is N–N at 1.21 Å); the same site from a starting structure with bonded anions, 1.16 eV higher (its largest move is N's 1.74 Å, its shortest new contact is N–N at 1.21 Å and its highest filled level lies about 0.3 eV above the valence band).", "The remaining notes are on the crystal's structure and ground state.", "Without a U, the gap in r²SCAN of a compound with moments on an open d shell can be several times too narrow."]}, "run_times": {"this_property": ["The learned potential PET-OMat, relaxations of a supercell with a vacancy (59 atoms, 1 defect position): 47 s on 16 vCPUs (AMD EPYC).", "r²SCAN relaxation in a fixed cell, 5 runs (16 k-points, spin-polarised): from 49 s (59 atoms, 4 steps) to 2.5 min (59 atoms, 9 steps) on 16 vCPUs (AMD EPYC), summing to 8.8 min.", "r²SCAN single point, 3 runs (59 atoms, spin-polarised): from 32 s (16 k-points) to 81 s (45 k-points) on 16 vCPUs (AMD EPYC), summing to 2.5 min.", "r²SCAN single point, 2 runs (10 atoms, spin-polarised): 11 s (96 k-points) and 20 s (270 k-points) on 4 vCPUs (AMD EPYC).", "Together these used 3.3 vCPU-hours.", "Its runs, timed or not, include those on the perfect crystal, but not any shared ones behind its element's energy."]}}